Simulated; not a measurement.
{"formula": "Sr8AuGa2", "space_group": "Cm", "property": "relaxed structure and formation energy", "method": {"name": "r²SCAN", "program": "dft", "known_error": "On alloys and other crystals with few anions or none in our tests, it missed measured formation enthalpies by 0.05 eV per atom and volumes by 1.5% on average. Its competing phases and elements may have used any of our builds. Put on one zero, their energies agreed within 0.13 meV per atom in nine of ten, but about one magnetic run in fifty ended in another state."}, "notes": ["A learned potential took the relaxation's first steps, and DFT finished it. No distortion of lower symmetry was looked for, except any that an order of spins or orbitals brings, so the crystal may be unstable against one.", "The values with spin–orbit coupling rest on a further run, with no atom moved and the spins started along c. All the others leave it out.", "The hull is built from a list of measured and predicted phases of these elements, in the same method. Most of those were relaxed by a learned potential and then loosely by DFT, which in a few left the potential's cell as it was.", "In our tests the cohesive energies of 22 transition metals missed by 0.4 eV per atom on average, and a compound carries its elements' errors in proportion.", "The states at the Fermi level are averaged over about 0.1 eV.", "A label such as Sr1 counts that element's sites, in the structure's order.", "The formation energy is relative to fcc Sr (ferromagnetic in r²SCAN, unlike the real metal; the moments lower that metal by about 8 meV per Sr atom), fcc Au and α-Ga.", "Our list of phases has no other structure of this formula, so none was compared.", "r²SCAN can give a metal moments that are too large, or that the real one lacks, and can choose the wrong order."], "structure": {"cell": {"a": 9.851, "b": 14.139, "c": 7.039, "beta": 109.53}, "sites": [["Sr", "2a", 0, 0, 0], ["Sr", "2a", 0.2774, 0, 0.5873], ["Sr", "4b", 0.1317, 0.3048, 0.7703], ["Sr", "4b", 0.3466, 0.3678, 0.3863], ["Sr", "4b", 0.4281, 0.1368, 0.1617], ["Au", "2a", 0.6453, 0, 0.0144], ["Ga", "4b", 0.1465, 0.1849, 0.3041]], "relaxed_in": "r²SCAN", "before_relaxation": {"source": "a calculated one from the Alexandria database", "space_group": "Cm", "cell": {"a": 9.845, "b": 14.445, "c": 6.932, "beta": 110.61}, "sites": [["Sr", "2a", 0, 0, 0], ["Sr", "2a", 0.2814, 0, 0.6047], ["Sr", "4b", 0.1356, 0.2973, 0.7893], ["Sr", "4b", 0.3489, 0.3688, 0.3924], ["Sr", "4b", 0.4302, 0.1337, 0.1818], ["Au", "2a", 0.6388, 0, 0.0096], ["Ga", "4b", 0.1467, 0.186, 0.3094]]}}, "values": {"formation_energy_eV_per_atom": -0.261, "energy_above_hull_meV_per_atom": 90, "cohesive_energy_eV_per_atom": 2.39, "band_gap_eV": 0.0, "states_at_fermi_level_per_eV_per_atom": 0.62, "unenhanced_sommerfeld_coefficient_mJ_per_K2_per_mol_of_atoms": 1.47, "density_g_per_cm3": 3.73, "volume_Å3_per_atom": 42.0, "magnetic_order": "ferromagnetic", "kind_of_order_is_decided_in_this_method": true, "net_moment_μB_per_formula_unit": 0.76, "formation_energy_with_spin_orbit_eV_per_atom": -0.262, "band_gap_with_spin_orbit_eV": 0.0, "states_at_fermi_level_with_spin_orbit_per_eV_per_atom": 0.65, "dimensions_of_bonding": 3, "is_polar": true, "nearest_neighbours_Å": {"Sr–Ga": 3.19, "Sr–Au": 3.23}, "neighbours": {"Sr1": "2 Ga at 3.38 Å, 1 Au at 3.53 Å and 3 Sr (2 at 3.99 and 1 at 4.12 Å)", "Sr2": "2 Ga at 3.28 Å (106° apart), 1 Au at 3.86 Å and 9 Sr at 4.12 to 4.42 Å", "Sr3": "1 Au at 3.23 Å, 2 Ga at 3.74 and 4.08 Å and 8 Sr at 4.00 to 4.41 Å", "Sr4": "2 Ga at 3.19 and 3.28 Å, 1 Au at 3.29 Å and 6 Sr at 3.74 to 4.05 Å", "Sr5": "2 Ga at 3.25 and 3.32 Å, 1 Au at 3.30 Å and 8 Sr at 3.83 to 4.28 Å", "Au": "8 Sr at 3.23 to 3.86 Å", "Ga": "7 Sr at 3.19 to 3.74 Å"}, "lowest_mixture_of_other_formulas": [{"formula": "Sr8Ga7", "space_group": "P2_13", "share_of_atoms": 0.39, "formation_energy_eV_per_atom": -0.481, "structure_is_from": "the Materials Project"}, {"formula": "Sr5Au2", "space_group": "C2/c", "share_of_atoms": 0.318, "formation_energy_eV_per_atom": -0.513, "structure_is_by_analogy": true}, {"formula": "Sr", "share_of_atoms": 0.292}], "energy_above_that_mixture_meV_per_atom": 90}, "run_times": {"relaxation_and_ground_state": ["The learned potential PET-MAD, first guess at the structure, which DFT may not use (11 atoms): 13 s on 4 vCPUs (Intel Xeon).", "r²SCAN single point, 2 runs (11 atoms): 34 s (80 k-points, light settings) and 2.5 min (24 k-points, spin-polarised) on 4 vCPUs (Intel Xeon).", "r²SCAN single point, 9 runs (11 atoms, 80 k-points, spin-polarised, light settings): 30 s to 3.1 min each on 16 vCPUs, summing to 10 min.", "r²SCAN relaxation, 5 runs (11 atoms): from 39 s (96 k-points, 5 steps) to 5.5 min (96 k-points, spin-polarised, 7 steps) on 16 vCPUs (Intel Xeon), summing to 11 min.", "r²SCAN single point with band energies (11 atoms, 200 k-points, bands at 159 k-points, spin-polarised): 4.3 min on 16 vCPUs (Intel Xeon).", "r²SCAN single point with density of states (11 atoms, 45 k-points, 360-point k-mesh for the density of states, spin-polarised): 70 s on 16 vCPUs (Intel Xeon).", "r²SCAN+SOC single point with density of states (11 atoms, 45 k-points, 360-point k-mesh for the density of states): 3.0 min on 16 vCPUs (Intel Xeon).", "Together these used 8.1 vCPU-hours."]}}